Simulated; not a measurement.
{"formula": "K3Au3Sb2", "space_group": "R-3m", "property": "Bader charges", "method": {"name": "r²SCAN+rVV10, with Bader's analysis of the density", "program": "our DFT code", "known_error": "In our tests on over 100 crystals, our DFT code's and VASP's mean charges of an element differed by 0.01 e in the median, and by about 0.3 e at most, in perchlorates, where our DFT code's match a calculation with all the electrons."}, "notes": ["A Bader charge is not an oxidation state: in a salt it's usually smaller, and in an alloy it also counts how the atoms share the space.", "Our own script averages the atoms' charges, and gives any maximum of the density on a bond between two like atoms of a non-metal or metalloid to those atoms.", "The values leave out spin–orbit coupling.", "The remaining notes are on the crystal's structure and ground state.", "Without spin–orbit coupling, a narrow gap in r²SCAN+rVV10 of a compound of Sb, Te, Hg or Tl can be too wide as well as too narrow.", "With spin–orbit coupling a gap in r²SCAN+rVV10 is usually too narrow, so it needn't be nearer the real one than the gap without."], "values": {"mean_charges_e": {"K": 0.78, "Au": -0.51, "Sb": -0.4}, "mean_basin_volumes_Å3": {"K": 22.1, "Au": 28.9, "Sb": 41.3}}, "structure": {"cell": {"a": 6.154, "c": 21.542}, "sites": [["K", "3a", 0, 0, 0], ["K", "6c", 0, 0, 0.4204], ["Au", "9d", 0.5, 0, 0.5], ["Sb", "6c", 0, 0, 0.2599]], "relaxed_in": "r²SCAN+rVV10", "starting_structure": "a measured one from the Crystallography Open Database"}, "ground_state": {"method": "r²SCAN+rVV10", "program": "our DFT code", "energy_above_hull_meV_per_atom": 0, "magnetic_order": "none"}, "run_times": {"this_property": ["Our DFT code, r²SCAN+rVV10 single point with Bader charges (8 atoms, 196 k-points): 15 s on 4 vCPUs (AMD EPYC)."]}}